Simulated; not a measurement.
{"formula": "Al2Mo3O12", "space_group": "Pbcn", "property": "Seebeck coefficient against doping and temperature", "of": {"carriers": "holes"}, "method": {"name": "Boltzmann equation at a constant relaxation time, on HSE06's bands without spin–orbit coupling, as our own script fitted them to its levels and r²SCAN's", "program": "The DFT code and BoltzTraP2 26.3.1", "known_error": "In our only tests with gaps over 1 eV in r²SCAN, on three oxides and TiCoSb, whose gaps reach 2.2 eV, it fell short of all 14 measured coefficients, typically by a third. Those tests were with spin–orbit coupling. Our checks add no k-points between the lines that a note describes, so a value can occasionally be off by several times what they show, above all where many bands cross near an edge, as in a supercell."}, "notes": ["Each mass is that of one parabolic band with as many holes and the same conductivity or Seebeck coefficient.", "The values without an axis are for grains of all orientations side by side.", "While one sign of carrier conducts, the coefficient depends on how the relaxation time changes with energy, and not on its length. The second set of values has scattering in proportion to the density of states, which in doped crystals missed measurements by more, nearly always falling short, and sometimes had the wrong sign.", "Doping only moves the Fermi level in the static crystal's bands, which is crude at 10²¹ per cm³. Phonon drag and polarons are left out, and whether the crystal can be so doped or so heated isn't calculated.", "The remaining notes are on the crystal's structure and ground state.", "In a wide-gap oxide of Ti, V, Nb, Ta, Mo or W, the gap in r²SCAN is typically 0 to 15% below the measured edge of absorption, by our tests."], "caution": "Some of these results are doubtful; see the notes after them.", "values": {"net_doping_per_cm3": [1e+18, 1e+19, 1e+20, 1e+21], "seebeck_coefficient_microvolt_per_K": {"300 K": [667, 470, 278, 114], "600 K": [772, 573, 376, 188], "900 K": [827, 628, 430, 237]}, "seebeck_coefficient_with_scattering_by_density_of_states_microvolt_per_K": {"300 K": [578, 380, 188, 36], "600 K": [692, 494, 297, 112], "900 K": [758, 560, 362, 171]}, "seebeck_coefficient_by_axis_microvolt_per_K": {"a": {"300 K": [632, 435, 246, null], "600 K": [null, null, null, null], "900 K": [null, null, null, null]}, "b": {"300 K": [683, 485, 292, 115], "600 K": [773, 575, 377, 186], "900 K": [825, 627, 429, 235]}, "c": {"300 K": [673, 476, 282, 109], "600 K": [769, 570, 373, 183], "900 K": [820, 622, 424, 230]}}, "conductivity_over_relaxation_time_1e18_per_ohm_m_s": {"300 K": [0.0069, 0.068, 0.66, 5.0], "600 K": [0.0037, 0.036, 0.36, 3.1], "900 K": [null, null, null, null]}, "conductivity_over_relaxation_time_by_axis_1e18_per_ohm_m_s": {"a": {"300 K": [0.005, 0.049, 0.45, null], "600 K": [null, null, null, null], "900 K": [null, null, null, null]}, "b": {"300 K": [0.0083, 0.083, 0.81, 6.7], "600 K": [0.0047, 0.047, 0.46, 4.0], "900 K": [0.0031, 0.031, 0.31, 2.8]}, "c": {"300 K": [0.0074, 0.074, 0.71, 5.5], "600 K": [0.0039, 0.039, 0.39, 3.3], "900 K": [0.0025, 0.025, 0.25, 2.3]}}, "fermi_level_below_the_valence_band_top_eV": {"300 K": [-0.13, -0.07, -0.01, 0.07], "600 K": [-0.35, -0.23, -0.11, 0.02], "900 K": [-0.59, -0.41, -0.23, -0.05]}, "conductivity_mass_in_electron_masses": {"300 K": [4.1, 4.1, 4.3, 5.7], "600 K": [7.7, 7.7, 7.9, 9.2], "900 K": [null, null, null, null]}, "seebeck_mass_in_electron_masses": {"300 K": [3.8, 3.9, 4.0, 4.2], "600 K": [4.3, 4.3, 4.3, 4.3], "900 K": [4.4, 4.4, 4.4, 4.4]}, "highest_power_factor_over_relaxation_time_1e10_W_per_m_K2_s": {"300 K": 7.3, "600 K": 11, "900 K": null}, "doping_at_that_power_factor_per_cm3": {"300 K": 5e+20, "600 K": 1e+21, "900 K": null}, "seebeck_coefficient_at_that_power_factor_microvolt_per_K": {"300 K": 160, "600 K": 188, "900 K": null}, "gap_of_these_bands_eV": 5.29}, "structure": {"cell": {"a": 12.541, "b": 9.048, "c": 9.13}, "sites": [["Al", "8d", 0.1195, 0.2502, 0.0356], ["Mo", "4c", 0, 0.5242, 0.25], ["Mo", "8d", 0.1452, 0.1019, 0.3799], ["O", "8d", 0.0208, 0.1796, 0.4239], ["O", "8d", 0.0628, 0.3652, 0.8825], ["O", "8d", 0.0965, 0.4102, 0.1667], ["O", "8d", 0.1401, 0.0906, 0.9069], ["O", "8d", 0.1722, 0.1365, 0.1935], ["O", "8d", 0.2439, 0.1802, 0.4929]], "relaxed_in": "r²SCAN", "starting_structure": "a calculated one from the Materials Project"}, "ground_state": {"method": "r²SCAN", "program": "dft", "energy_above_hull_meV_per_atom": 0, "magnetic_order": "none"}, "notes_on_the_results": {"notes": ["The bands are r²SCAN's, corrected by a fit to HSE06's own levels at 28 k-points. Near the edges the fit misses a point that is left out of it by about 1 meV, on average.", "The bands have a gap of 5.29 eV, against a gap of 4.22 eV in r²SCAN.", "These bands leave out spin–orbit coupling, which in so large a cell could need more than the 108 GiB of memory that we gave a run. It would change the coefficient wherever it splits or moves a band's edge. In the DFT code's r²SCAN, the bands have a gap of 4.22 eV with it, and a gap of 4.22 eV without.", "The sums count the calculated bands' states within 1.2 eV of the band edges, with BoltzTraP2's limit on the Fermi function's argument (fd._FD_XMAX) set to 60. For the second set, our script finds the mean squared velocity at each energy in bins of 0.005 meV, on up to eight randomly shifted k-meshes.", "BoltzTraP2 interpolated the bands from 144 k-points that symmetry leaves distinct, and misses further points near the edges by about 3 meV. The crystal's lattice planes lie up to 12.5 Å apart, so each k-point near a band edge was put on a line of 16 across the zone, at right angles to those planes. As a check, the sums were repeated with lines of half as many, and with a Fourier series that is smoother from one line to the next, each time with other random shifts. That changes the given tables of Seebeck coefficients and conductivities by 4% or less, with a coefficient's size taken as at least 86 μV/K and at most 500. Any that it changes by over 5%, or doesn't give, is null, as is an axis's coefficient wherever its conductivity is. So is any mass or power factor that rests on one, or itself changes by over 10%, or whose best doping isn't settled.", "The highest power factor is sought among the dopings of 10¹⁷ to 10²¹ per cm³ that give the coefficient the carriers' own sign, and leave the Fermi level within 0.5 eV of the gap. At 600 K it is still rising at one of those limits."]}, "run_times": {"this_property": ["r²SCAN single point with band energies, 3 runs (68 atoms, 8 k-points): from 17 s (bands at 4 k-points) to 48 s (bands at 45 k-points) on 16 vCPUs (AMD EPYC), summing to 87 s.", "Gaussian-process model of a hybrid's correction to the bands, 3 runs: 1 s each on 4 vCPUs, summing to 3 s.", "HSE06 single point with band energies, 4 runs (68 atoms, 4 k-points, bands at 6 k-points, light settings): 34 to 43 s each on 32 vCPUs (AMD EPYC), summing to 2.6 min.", "r²SCAN single point with band energies, 3 runs (68 atoms, 8 k-points): from 46 s (bands at 41 k-points) to 65 s (bands at 42 k-points) on 16 vCPUs (Intel Xeon), summing to 2.7 min.", "BoltzTraP2, band interpolation and Boltzmann transport, 3 runs (68 atoms, 68 bands): from 40 s (80 irreducible k-points) to 49 s (144 irreducible k-points) on 4 vCPUs (AMD EPYC), summing to 2.2 min.", "Together these used 2.6 vCPU-hours."]}}